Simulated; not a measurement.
{"formula": "Co3Sb5As", "space_group": "P2/m", "property": "Mössbauer parameters", "of": {"nucleus": "121Sb"}, "method": {"name": "r²SCAN", "program": "dft", "known_error": "In our tests its isomer shifts missed 16 measured ones by 0.5 mm/s on average, and its quadrupole couplings missed 83 measured ones of various elements, three of them Sb's, by 10% in the median."}, "notes": ["The parameters are for atoms at rest. Velocities are for the γ ray of 37.13 keV. The coupling is eQVzz, for the ground level's tabulated quadrupole moment Q of −543 mb (Stone, IAEA, INDC(NDS)-0833, 2021). A site's number counts its element's sites in the structure's order.", "The isomer shift is against InSb, from the density at the nucleus by a straight line that is fitted to the measured shifts of 16 sites. In our tests that line put InSb itself at +0.47 mm/s, and not at zero. How well it ranks similar crystals hasn't been tested.", "Spin–orbit coupling is left out, which can move the gradients at and beside Sb. In our tests it moved some heavy elements' by next to nothing, and Bi's in Bi₂Se₃ by over half.", "The remaining notes are on the crystal's structure and ground state.", "r²SCAN puts the magnetic metals Cr, Fe and Co too low in energy beside many of their compounds, so one that has been made can seem unstable, most of all where that element is among its competing phases."], "values": {"sites": {"Sb1": {"isomer_shift_mm_per_s": -0.25, "quadrupole_coupling_mm_per_s": 9.49, "Vzz_1e21_V_per_m2": -21.6, "asymmetry": 0.34, "Vzz_axis": "at 15° to its shortest bond (to Co)"}, "Sb2": {"isomer_shift_mm_per_s": -0.28, "quadrupole_coupling_mm_per_s": 8.88, "Vzz_1e21_V_per_m2": -20.3, "asymmetry": 0.36, "Vzz_axis": "towards a neighbouring Co"}, "Sb3": {"isomer_shift_mm_per_s": -0.34, "quadrupole_coupling_mm_per_s": 9.1, "Vzz_1e21_V_per_m2": -20.8, "asymmetry": 0.41, "Vzz_axis": "at 14° to its shortest bond (to Co)"}, "Sb4": {"isomer_shift_mm_per_s": -0.52, "quadrupole_coupling_mm_per_s": 8.26, "Vzz_1e21_V_per_m2": -18.8, "asymmetry": 0.16, "Vzz_axis": "at 46° to its shortest bond (to Co)"}, "Sb5": {"isomer_shift_mm_per_s": -0.56, "quadrupole_coupling_mm_per_s": 9.29, "Vzz_1e21_V_per_m2": -21.2, "asymmetry": 0.42, "Vzz_axis": "towards a neighbouring Co"}}, "mean_isomer_shift_mm_per_s": -0.39}, "structure": {"cell": {"a": 6.304, "b": 3.357, "c": 16.445, "beta": 90.64}, "sites": [["Co", "1a", 0, 0, 0], ["Co", "1h", 0.5, 0.5, 0.5], ["Co", "2m", 0.0101, 0, 0.6756], ["Co", "2n", 0.4874, 0.5, 0.831], ["Sb", "2m", 0.3549, 0, 0.933], ["Sb", "2m", 0.3572, 0, 0.265], ["Sb", "2m", 0.3582, 0, 0.6012], ["Sb", "2n", 0.1362, 0.5, 0.1045], ["Sb", "2n", 0.1386, 0.5, 0.4306], ["As", "2n", 0.1402, 0.5, 0.7669]], "relaxed_in": "r²SCAN", "starting_structure": "a calculated one from the Alexandria database"}, "ground_state": {"method": "r²SCAN", "program": "dft", "energy_above_hull_meV_per_atom": 67, "magnetic_order": "none"}, "notes_on_the_results": {"notes": ["By Löwdin's projections, Sb1's valence shell holds 1.69 s and 3.33 p electrons, of which the p orbital along the axis of Vzz holds 1.24 electrons, and the two across it 1.04 each on average; Sb3's valence shell holds 1.70 s and 3.33 p electrons, of which the p orbital along the axis of Vzz holds 1.24 electrons, and the two across it 1.04 each on average; Sb5's valence shell holds 1.72 s and 3.34 p electrons, of which the p orbital along the axis of Vzz holds 1.24 electrons, and the two across it 1.05 each on average. These counts move charge from anions to cations, so they compare only between sites with like neighbours, and to about 0.03 electron. In our tests an imbalance of under 0.2 electron followed the gradient poorly. In a few test crystals an s electron was worth about −19 mm/s of shift, and a p electron +1."]}, "run_times": {"this_property": ["r²SCAN single point with electric field gradients, 2 runs (18 atoms): 35 s (520 k-points) and 49 s (256 k-points) on 16 vCPUs.", "r²SCAN single point (18 atoms, 256 k-points): 53 s on 16 vCPUs (Intel Xeon).", "Together these used 37 vCPU-minutes."]}}